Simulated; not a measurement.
{"formula": "Au3NbTe4", "space_group": "P-43m", "property": "shifts of the vibrations at Γ with pressure", "method": {"name": "harmonic modes at Γ, from force constants by displacements in r²SCAN+rVV10, in cells with 2% less and more volume, with the shape and atoms relaxed", "program": "The DFT code, with our own scripts for the modes and their slopes", "known_error": "In our tests on 14 insulators without moments, half of 62 measured slopes, all under 10 cm⁻¹ per GPa, were met within 0.4, and nine in ten within 1.1."}, "notes": ["A Grüneisen parameter is −d ln ν/d ln V, and a slope is that times the frequency over the bulk modulus, both at zero pressure and 0 K.", "Under 50 cm⁻¹ neither a Grüneisen parameter nor a slope counts as a value, since a small error in the forces can change them much.", "In our tests, two codes' Grüneisen parameters differed by up to 0.15 for lines above 170 cm⁻¹, and mostly by up to 0.4 for those from 90 to 150, and none under 90 was compared. For a line near 90 cm⁻¹ that pressure softens fast, they were −5.9 and −4.4.", "Polar modes are taken at their transverse frequencies.", "The values leave out spin–orbit coupling.", "The remaining notes are on the crystal's structure and ground state.", "Without spin–orbit coupling, a narrow gap in r²SCAN+rVV10 of a compound of Sb, Te, Hg or Tl can be too wide as well as too narrow."], "values": {"highest_mode_slope_cm-1_per_GPa": -0.3, "highest_mode_gruneisen_parameter": -0.04, "least_gruneisen_parameter_of_modes_from_50_cm-1": -0.3, "modes": [{"frequency_cm-1": 35, "symmetry": "T1", "allowed_in": "neither Raman nor infrared", "gruneisen_parameter": null, "slope_cm-1_per_GPa": null, "kinetic_energy_and_motion": "Au 74%, Te 26%"}, {"frequency_cm-1": 66, "symmetry": "T2", "allowed_in": "Raman and infrared", "gruneisen_parameter": 1.0, "slope_cm-1_per_GPa": 2.0, "kinetic_energy_and_motion": "Au 69%, Te 30%"}, {"frequency_cm-1": 103, "symmetry": "T2", "allowed_in": "Raman and infrared", "gruneisen_parameter": 1.3, "slope_cm-1_per_GPa": 3.9, "kinetic_energy_and_motion": "Au 50%, Te 29%, Nb 21%"}, {"frequency_cm-1": 143, "symmetry": "T2", "allowed_in": "Raman and infrared", "gruneisen_parameter": 1.1, "slope_cm-1_per_GPa": 4.5, "kinetic_energy_and_motion": "Te 71%, Au 29%; stretches Au–Te"}, {"frequency_cm-1": 146, "symmetry": "T1", "allowed_in": "neither Raman nor infrared", "gruneisen_parameter": 1.5, "slope_cm-1_per_GPa": 6.7, "kinetic_energy_and_motion": "Te 74%, Au 26%; stretches Au–Te"}, {"frequency_cm-1": 147, "symmetry": "E", "allowed_in": "Raman", "gruneisen_parameter": 0.9, "slope_cm-1_per_GPa": 4.0, "kinetic_energy_and_motion": "Te 100%; stretches Au–Te"}, {"frequency_cm-1": 157, "symmetry": "A1", "allowed_in": "Raman", "gruneisen_parameter": -0.3, "slope_cm-1_per_GPa": -1.6, "kinetic_energy_and_motion": "Te 100%"}, {"frequency_cm-1": 225, "symmetry": "T2", "allowed_in": "Raman and infrared", "gruneisen_parameter": -0.04, "slope_cm-1_per_GPa": -0.3, "kinetic_energy_and_motion": "Nb 69%, Te 28%; stretches Nb–Te"}], "bulk_modulus_GPa": 33}, "structure": {"cell": {"a": 6.209}, "sites": [["Au", "3c", 0, 0.5, 0.5], ["Nb", "1b", 0.5, 0.5, 0.5], ["Te", "4e", 0.2462, 0.2462, 0.2462]], "relaxed_in": "r²SCAN+rVV10", "starting_structure": "a calculated one from the Alexandria database"}, "ground_state": {"method": "r²SCAN+rVV10", "program": "dft", "energy_above_hull_meV_per_atom": 1, "magnetic_order": "none"}, "notes_on_the_results": {"notes": ["A separate calculation of its harmonic spectrum, by frozen waves, found no imaginary mode at its own wavevectors."]}, "run_times": {"this_property": ["r²SCAN+rVV10 relaxation in a fixed cell, 3 runs (8 atoms, 256 k-points): from 9 s (2 steps) to 17 s (3 steps) on 16 vCPUs (AMD EPYC), summing to 39 s.", "r²SCAN+rVV10 finite-difference Γ-point phonons with their ground state, 4 runs (8 atoms): from 43 s (5×5×5 k-mesh) to 2.0 min (500 k-points) on 16 vCPUs, summing to 6.1 min.", "Together these used 1.8 vCPU-hours."]}}